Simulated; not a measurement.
{"material": "amorphous Ti₇₃Hf₂₇ oxide", "nominal_atomic_percent": {"Hf": 9.0, "O": 66.67, "Ti": 24.33}, "how_its_cells_were_made": "The learned potential PET-MAD-S 1.6 cooled 6 melts of about 100 atoms (starting temperature 3500 to 4000 K) at 77 to 88 K/ps, with its pressure corrected to DFT's, to 45% of their starting temperature, and then to 300 K in a few ps. VASP, in r²SCAN+rVV10 without spin, then relaxed each glass's atoms and volume at 0 K. Springs kept the hot anions from pairing. So fast a quench leaves more disorder than a real glass has, and the composition may really crystallise or unmix.", "cell": "Number 3 of 6. One cell's values scatter about the glass's.", "atoms_in_the_cell": {"Hf": 9, "O": 66, "Ti": 24}, "structure": {"method": "A learned potential's quench, last relaxed in r²SCAN+rVV10 by our DFT code.", "cubic_cell_side_angstrom": 10.523, "positions_angstrom": {"Hf": [[7.36, 3.68, 10.5], [7.16, 4.09, 6.45], [8.45, 7.42, 6.94], [9.98, 5.34, 5.07], [3.7, 1.56, 1.65], [3.05, 8.59, 1.75], [0.32, 8.06, 3.5], [8.52, 2.3, 3.6], [7.97, 9.5, 4.4]], "O": [[1.53, 7.52, 9.67], [5.98, 2.71, 9.34], [9.65, 6.39, 3.27], [4.24, 10.37, 2.68], [1.48, 1.16, 6.75], [6.3, 7.26, 10.04], [0.99, 5.05, 9.51], [1.44, 7.31, 1.93], [1.09, 1.86, 9.82], [5.75, 4.96, 0.0], [3.75, 0.83, 8.13], [1.33, 9.83, 8.64], [4.0, 6.22, 8.94], [5.29, 4.81, 7.1], [9.78, 8.3, 0.62], [9.28, 0.93, 7.48], [7.54, 0.48, 2.57], [7.95, 0.86, 5.07], [9.0, 3.42, 5.88], [3.14, 8.22, 3.79], [2.86, 3.51, 8.01], [1.15, 6.66, 4.79], [2.13, 8.44, 6.62], [10.01, 5.93, 7.16], [3.51, 2.04, 10.22], [4.55, 8.09, 5.81], [9.18, 7.99, 5.13], [5.49, 5.57, 2.78], [9.98, 8.82, 7.52], [9.87, 1.15, 2.27], [7.36, 9.25, 6.4], [7.63, 4.75, 8.41], [8.41, 1.99, 10.09], [6.34, 10.44, 8.36], [4.73, 2.92, 2.56], [4.14, 8.75, 8.45], [0.46, 4.99, 1.53], [2.91, 10.15, 0.38], [3.74, 5.31, 4.78], [6.65, 3.54, 4.48], [10.38, 1.75, 4.62], [1.04, 4.01, 5.76], [5.5, 0.72, 0.65], [10.18, 3.27, 8.21], [9.61, 4.0, 3.54], [3.93, 2.84, 5.55], [2.02, 1.87, 2.59], [7.87, 3.46, 1.9], [8.98, 7.25, 9.08], [6.12, 9.2, 3.8], [7.71, 6.42, 1.53], [6.45, 7.28, 7.59], [7.99, 5.81, 5.71], [9.02, 4.84, 10.5], [1.29, 9.69, 2.46], [9.86, 10.37, 10.08], [7.47, 9.35, 0.7], [2.89, 0.27, 4.78], [2.7, 6.1, 6.92], [3.56, 6.71, 0.98], [2.78, 4.33, 0.56], [0.45, 9.76, 4.86], [9.19, 9.09, 2.85], [5.0, 0.03, 6.03], [6.68, 2.2, 6.97], [5.2, 8.34, 1.57]], "Ti": [[5.75, 5.89, 8.81], [1.74, 5.89, 0.65], [2.92, 6.94, 5.23], [10.47, 8.62, 9.41], [0.16, 2.59, 6.27], [9.79, 1.53, 9.16], [4.36, 9.58, 4.53], [8.01, 7.56, 0.21], [5.39, 6.45, 1.19], [7.5, 0.68, 6.95], [5.27, 1.17, 9.35], [0.9, 0.74, 3.37], [5.51, 8.9, 7.25], [9.24, 5.07, 2.02], [0.85, 9.73, 6.64], [3.56, 4.42, 6.61], [9.76, 5.0, 8.73], [3.43, 1.23, 6.23], [6.08, 9.97, 1.89], [2.1, 3.49, 9.66], [2.41, 0.53, 9.43], [5.06, 4.15, 3.79], [2.82, 7.5, 8.27], [9.09, 10.18, 1.34]]}}, "density": {"method": "The volume that VASP's r²SCAN+rVV10 gave after the learned potential's quench.", "known_error": "It was 4% from the measured density (root mean square) in 45 oxide glasses and dense films.", "g_per_cm3": 5.43}, "thermal_conductivity": {"method": "Calculated by the harmonic theory of Allen and Feldman, in r²SCAN+rVV10 without spin, by our plane-wave PAW DFT code. That relaxed the cell's atoms again at its volume, to 0.003 eV/Å, and found its force constants by perturbation theory, at 500 eV and Γ. They were interpolated to 4×4×4 wavevectors, with the long-ranged forces of the Born charges. A mode's diffusivity sums its couplings to the others by the heat flux, and we gave that sum's delta function a Gaussian's standard deviation of 1.2 meV, which is four spacings of the lower half of the modes. The modes have Bose–Einstein statistics, and the structure is frozen at every temperature. Anharmonicity, the long free paths of sound waves, any electrons' heat and a film's interfaces are left out.", "known_error": "It usually reads low, and it failed its check on films. For about 55 bulk oxide glasses at room temperature, it gave a median 0.8 of the measured value, and 0.65 to 1.1 for eight in ten. About a quarter of those were measured as diffusivities, which we multiplied by our own heat capacities. For 19 oxide and nitride films the median was 0.8 too, but that range was 0.5 to 1.6, and it predicted the changes between one laboratory's films no better than assuming none. In–Zn and In–Ga–Zn oxides read 0.45 to 0.75, and no oxide of Hf or Zr could be checked. Other temperatures are nearly unchecked, and the cold values can be much lower still, as Si₃N₄'s was at 100 K.", "at_300_k_w_per_m_k": 1.01, "along_x_y_and_z_at_300_k_w_per_m_k": [0.967, 1.01, 1.06], "by_temperature_w_per_m_k": {"100 K": 0.442, "150 K": 0.65, "200 K": 0.81, "250 K": 0.927, "300 K": 1.01, "400 K": 1.12, "500 K": 1.18, "600 K": 1.22}}, "dielectric_response": {"method": "Perturbation theory in r²SCAN+rVV10 by our DFT code, on a shifted 2×2×2 mesh, with the ions' part from the harmonic modes at Γ. One soft mode can dominate that part in a cell.", "known_error": "These weren't themselves checked against measurements. In 356 oxide cells both constants were a median 2% above those of a method in VASP, whose static constant erred by about 25% against measured oxides. That one was 1.6 to 1.8 times too high for five of nine films with much La or Zr, and only 0.4 to 0.6 of the four highest measured constants, those of Nb₂O₅, SrTa₂O₆, LaLuO₃ and a bismuth borate.", "electronic_dielectric_constant": 5.11, "static_dielectric_constant": 28.6, "mean_born_charges_e": {"Hf": 5.44, "O": -2.57, "Ti": 5.04}}, "run_times": ["r²SCAN+rVV10 relaxation, perturbation theory with a field and Allen–Feldman sums in our DFT code (99 atoms): 634 s on 16 vCPUs (AMD EPYC)."]}